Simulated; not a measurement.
{"formula": "RbCuCl3", "space_group": "C2/c", "property": "magnetic ground state among collinear orders", "method": {"name": "r²SCAN+U+rVV10 (U = 3 eV on Cu)", "program": "dft", "known_error": "It can choose the wrong order, or give one to a crystal that really has none, and on three antiferromagnets of divalent Cu in our tests, r²SCAN with a U made the strongest coupling 1.3 to 1.9 times the measured one. Its competing phases and elements may have used one too. Put on one zero, their energies agreed within 0.13 meV per atom in nine of ten, but about one magnetic run in fifty ended in another state."}, "notes": ["The moments are spins alone, and a site's is that within a sphere whose radius is about 0.4 of its atom's shortest bond.", "A label such as Cu1 counts that element's sites, in the structure's order.", "In our tests on five chlorides and bromides, the gap in r²SCAN with a U was up to 1.5 eV too narrow."], "caution": "Some of these results are doubtful; see the notes after them.", "structure": {"cell": {"a": 11.936, "b": 6.847, "c": 12.111, "beta": 90.8}, "sites": [["Rb", "8f", 0.1665, 0.4798, 0.3733], ["Cu", "4a", 0, 0, 0], ["Cu", "4e", 0, 0.9582, 0.25], ["Cl", "8f", 0.075, 0.2036, 0.1379], ["Cl", "8f", 0.0845, 0.2753, 0.6433], ["Cl", "8f", 0.1644, 0.0179, 0.9054]], "relaxed_in": "r²SCAN+U+rVV10 (U = 3 eV on Cu)", "starting_structure": "a calculated one from the Materials Project"}, "values": {"magnetic_order": "antiferromagnetic", "kind_of_order_is_decided_in_this_method": true, "net_moment_μB_per_formula_unit": 0.0, "site_moments_μB": {"Cu1": [0.59, -0.59], "Cu2": [0.59, -0.59], "Cl1": [0.15, -0.15], "Cl2": [0.08, -0.08], "Cl3": [0.08, -0.08]}, "list_of_orders": [{"order": "the ground state's order (spins opposed in none of the Cu1–Cu2 pairs at 3.04 Å, none of the Cu1–Cu1 pairs at 6.06 Å, all at 6.85 Å and half at 6.88 Å)", "energy_meV_per_magnetic_atom": -5.0}, {"order": "spins opposed in none of the Cu1–Cu2 pairs at 3.04 Å, none of the Cu1–Cu1 pairs at 6.06 Å, none at 6.85 Å and all at 6.88 Å", "energy_meV_per_magnetic_atom": -4.4}, {"order": "parallel spins", "energy_meV_per_magnetic_atom": 0}, {"order": "spins opposed in all of the Cu1–Cu2 pairs at 3.04 Å, none of the Cu1–Cu1 pairs at 6.06 Å, all at 6.85 Å and half at 6.88 Å", "energy_meV_per_magnetic_atom": 2.4}]}, "ground_state": {"method": "r²SCAN+U+rVV10", "program": "dft", "energy_above_hull_meV_per_atom": 0}, "notes_on_the_results": {"notes": ["By their coarse meshes of k-points, the list's energies can be several meV off.", "Spins are parallel out to 6.08 Å, and opposed in all of the Cu1–Cu1 pairs at 6.85 Å and in all of the Cu2–Cu2 pairs at 6.85 Å. The spins form alternating (110) layers, 5.9 Å apart.", "This is the lowest state found from 11 collinear starts. The list's distances and energies, per Cu, are from rougher runs with fewer k-points, on the structure relaxed from parallel spins. With the full k-points, and relaxed only where that promised a gain, this state lies 5.0 meV per Cu below parallel spins. Relaxing this order promised next to no gain, so its structure is the one to which the parallel start relaxed. The list leaves out further states, from +0.9 up.", "The electrons with a U may settle in several states, and this is the lowest that a search found in this cell."]}}